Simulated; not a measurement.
{"formula": "Li2PtAl", "space_group": "F-43m", "property": "orbital make-up of the electronic states", "method": {"name": "r²SCAN, with Löwdin's projections of the states", "program": "our DFT code", "known_error": "In our tests on 61 crystals, our DFT code and VASP agreed within 0.05 eV on a centre and 1 point on a share nine times in ten, but another choice of orbitals often changes a share by 10 to 60% of itself, and typically moves a centre by 0.1 eV, or by 0.3 for an early metal's d and 0.7 for a metal's p."}, "notes": ["Our DFT code projects the states on free atoms' orbitals, made orthogonal by Löwdin's method, and our own script averages over energy, so counts and shares are approximate.", "A shell's centre is the mean energy of the middle 80% of its filled states, over all its element's atoms, and its marks are the means around their 10% and 90% points. Its count includes its share of the bonds, so a formally empty shell has one too.", "Energies are from the Fermi level, and states are counted down to −12 eV, or −17 for Al 3p. A shell may have gaps between its marks, so its centre is a mean and needn't be a level. Weight in a distant band can pull a mark far out, and the centre too.", "Densities of states are of both spins, and are converged to about 5%, except beside narrow peaks and in dips. Those at the Fermi level are averaged over about 0.1 eV, so beside a steep edge they take in its tail.", "The rest of the states lies in shells that aren't named, such as most elements' outer s, or in no orbital, as between the atoms. Most metals' empty p shells aren't projected on, so their neighbours' counts and shares take in part of that weight.", "These states are calculated without spin–orbit coupling, which would split Pt 5d."], "values": {"filled_shells": {"Pt 5d": {"electrons_per_atom": 9.2, "centre_eV": -3.62, "lower_mark_eV": -4.6, "upper_mark_eV": -2.5}, "Al 3p": {"electrons_per_atom": 2.5, "centre_eV": -2.95, "lower_mark_eV": -5.4, "upper_mark_eV": -0.4}}, "states_at_the_fermi_level_per_eV_per_atom": 0.33, "mean_states_per_eV_per_atom_in_ranges_from_the_fermi_level": {"−1.5 to 0 eV": 0.27, "−0.3 to 0 eV": 0.31, "0 to 0.3 eV": 0.33, "0 to 1.5 eV": 0.29}, "shares_at_the_fermi_level_percent": {"Al 3p": 54, "Pt 5d": 20, "the rest": 26}, "states_at_the_fermi_level_per_eV_per_atom_of_its_element": {"Pt 5d": 0.26, "Al 3p": 0.72}}, "structure": {"cell": {"a": 6.012}, "sites": [["Li", "4a", 0, 0, 0], ["Li", "4c", 0.25, 0.25, 0.25], ["Pt", "4b", 0.5, 0.5, 0.5], ["Al", "4d", 0.75, 0.75, 0.75]], "relaxed_in": "r²SCAN", "starting_structure": "a measured one from the Crystallography Open Database"}, "ground_state": {"method": "r²SCAN", "program": "our DFT code", "energy_above_hull_meV_per_atom": 0, "magnetic_order": "none"}, "notes_on_the_results": {"notes": ["Within 1.5 eV of the Fermi level the density of states, per eV and atom and averaged over about 0.1 eV, is highest (0.33) at +0.05 eV. Within 1.5 eV of the Fermi level it is lowest (0.18) at the lower end of that range."]}, "run_times": {"this_property": ["Our DFT code, r²SCAN single point with density of states (4 atoms, 10×10×10 k-mesh, 19×19×19 k-mesh for the density of states): 7 s on 4 vCPUs (AMD EPYC)."]}}